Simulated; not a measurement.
{"formula": "TaNi15Sb4", "space_group": "P4/mmm", "property": "magnetic ground state among collinear orders", "method": {"name": "r²SCAN", "program": "dft", "known_error": "On metals of V to Ni other than oxides and halides in our tests, it told rightly whether a magnet has a net moment or is an antiferromagnet in 82 of 96, made strong magnets' net moments 14% too large on average, and gave moments to 13 of 22 that have no magnetic order. Its competing phases and elements may have used any of our builds. Put on one zero, their energies agreed within 0.13 meV per atom in nine of ten, but about one magnetic run in fifty ended in another state."}, "notes": ["The moments are spins alone, and a site's is that within a sphere whose radius is about 0.4 of its atom's shortest bond.", "A label such as Ni2 counts that element's sites, in the structure's order.", "The values with spin–orbit coupling rest on a further run, with no atom moved and the spins started along c. All the others leave it out.", "The polarisation is averaged over about 0.1 eV.", "Moments that are too large can reverse the polarisation's sign, as they do in iron.", "In our tests r²SCAN made most magnetic metals' net moments too large, a few by over half. A weak moment can be several times too large, and even a large one may not be real."], "caution": "Some of these results are doubtful; see the notes after them.", "values": {"magnetic_order": "ferromagnetic", "kind_of_order_is_decided_in_this_method": false, "net_moment_μB_per_formula_unit": 2.31, "magnetisation_T": 0.11, "site_moments_μB": {"Ni2": 0.17, "Ni3": 0.21, "Ni4": 0.2, "Ni5": 0.04, "Ni6": 0.24}, "spin_polarisation_at_fermi_level_percent": 6, "with_spin_orbit": {"sizes_of_spin_moments_μB": {"Ni": {"from": 0.01, "to": 0.18}}, "net_spin_moment_μB_per_formula_unit": 1.76}, "without_it_on_the_same_k_points": {"sizes_of_spin_moments_μB": {"Ni": {"from": 0.01, "to": 0.19}}, "net_spin_moment_μB_per_formula_unit": 1.88}, "list_of_orders": [{"order": "spins opposed in all of the Ni3–Ni3 pairs at 7.28 Å and none of the Ni6–Ni6 pairs at 7.43 Å (0.2 μB on only 4/5 of the Ni)", "energy_meV_per_magnetic_atom": -0.2}, {"order": "parallel spins", "energy_meV_per_magnetic_atom": 0}, {"order": "spins opposed in all of the Ni3–Ni3 pairs at 7.28 Å and all of the Ni6–Ni6 pairs at 7.43 Å (0.2 μB on only 3/5 of the Ni)", "energy_meV_per_magnetic_atom": 2.3}]}, "structure": {"cell": {"a": 3.68, "c": 18.449}, "sites": [["Ta", "1a", 0, 0, 0], ["Ni", "1c", 0.5, 0.5, 0], ["Ni", "2e", 0, 0.5, 0.5], ["Ni", "2h", 0.5, 0.5, 0.1973], ["Ni", "2h", 0.5, 0.5, 0.3995], ["Ni", "4i", 0, 0.5, 0.0954], ["Ni", "4i", 0, 0.5, 0.2987], ["Sb", "2g", 0, 0, 0.199], ["Sb", "2g", 0, 0, 0.3994]], "relaxed_in": "r²SCAN", "starting_structure": "a calculated one from the Alexandria database"}, "ground_state": {"method": "r²SCAN", "program": "dft", "energy_above_hull_meV_per_atom": 36}, "notes_on_the_results": {"notes": ["By their coarse meshes of k-points, the list's energies can be several meV off.", "The magnetic order is undecided, since the lowest states are too close to rank with confidence. One of them has opposed spins and no net moment, and the values are for another. DFT often gives a metal weak moments that the real one lacks, so this one's may not be real.", "This is the lowest state found from 72 collinear starts. The list's distances and energies, per magnetic atom, are from rougher runs with fewer k-points, on the structure relaxed from parallel spins. With the two compared states relaxed and with the full k-points, the lowest of them no longer lies lower. The list leaves out the state without moments, which lies at +3.2. The atoms that count as magnetic here are 2/3 of the Ni."]}}